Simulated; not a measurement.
{"formula": "Ba2Mo2F11", "space_group": "P3_2", "property": "Bader charges", "method": {"name": "r²SCAN+U (U = 2.7 eV on Mo), with Bader's analysis of the density", "program": "our DFT code", "known_error": "In our tests on over 100 crystals, our DFT code's and VASP's mean charges of an element differed by 0.01 e in the median, and by about 0.3 e at most, in perchlorates, where our DFT code's match a calculation with all the electrons."}, "notes": ["Sites are numbered by element in the order of the structure's list, and are given only where an element's atoms differ by 0.05 e or more.", "A Bader charge is not an oxidation state: in a salt it's usually smaller, and in an alloy it also counts how the atoms share the space.", "Our own script averages the atoms' charges, and gives any maximum of the density on a bond between two like atoms of a non-metal or metalloid to those atoms.", "The remaining notes are on the crystal's structure and ground state.", "The gap in r²SCAN+U may be too narrow, but a U on Mo or W can also open a gap in a crystal that is really a metal.", "r²SCAN+U can choose the wrong magnetic order, or give one to a crystal that really has none."], "caution": "The crystal's structure or ground state is in some doubt; see the notes after the results.", "structure": {"cell": {"a": 7.46, "c": 15.318}, "sites": [["Ba", "3a", 0.208, 0.2305, 0], ["Ba", "3a", 0.1409, 0.6434, 0.8142], ["Mo", "3a", 0.0514, 0.2731, 0.2346], ["Mo", "3a", 0.4895, 0.3065, 0.7493], ["F", "3a", 0.0206, 0.3403, 0.9045], ["F", "3a", -0.0169, 0.3877, 0.4118], ["F", "3a", 0.0934, 0.7462, 0.0698], ["F", "3a", 0.0764, 0.115, 0.5369], ["F", "3a", 0.2188, 0.5812, 0.269], ["F", "3a", 0.0385, 0.6979, 0.4989], ["F", "3a", 0.1447, 0.1904, 0.3441], ["F", "3a", 0.4734, 0.2818, 0.8743], ["F", "3a", 0.3781, 0.0222, 0.4425], ["F", "3a", 0.4374, 0.2572, 0.6174], ["F", "3a", 0.5932, 0.2301, 0.0609]], "relaxed_in": "r²SCAN+U (U = 2.7 eV on Mo)", "starting_structure": "a calculated one from the Materials Project"}, "values": {"mean_charges_e": {"Ba": 1.75, "Mo": 2.39, "F": -0.75}, "charges_of_unlike_sites_e": {"Mo1": 2.15, "Mo2": 2.62, "F1": -0.82, "F2": -0.71, "F3": -0.71, "F4": -0.79, "F5": -0.8, "F6": -0.75, "F7": -0.77, "F8": -0.7, "F9": -0.77, "F10": -0.75, "F11": -0.71}, "mean_basin_volumes_Å3": {"Ba": 25.5, "Mo": 11.8, "F": 15.1}}, "ground_state": {"method": "r²SCAN+U", "program": "our DFT code", "energy_above_hull_meV_per_atom": 105, "magnetic_order": "ferromagnetic", "kind_of_order_is_decided_in_this_method": false}, "notes_on_the_results": {"notes": ["The basins leave out 2% of the cell, where the density is under 0.001 electrons per bohr³.", "The remaining notes are on the crystal's structure and ground state.", "The crystal's relaxation moved far from the starting structure.", "Another structure of this formula, one from the Materials Project in space group P3_2 too but with its atoms arranged differently, lies 29 meV per atom below the crystal.", "The magnetic order is undecided, since the lowest states are too close to rank with confidence."]}, "run_times": {"this_property": ["Our DFT code, r²SCAN+U single point with Bader charges (45 atoms, 72 k-points, spin-polarised): 2.2 min on 16 vCPUs (AMD EPYC)."]}}